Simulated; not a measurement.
{"formula": "La2AlSe", "space_group": "Cmcm", "property": "orbital make-up of the electronic states", "method": {"name": "r²SCAN+rVV10, with Löwdin's projections of the states", "program": "our DFT code", "known_error": "In our tests on 61 crystals, our DFT code and VASP agreed within 0.05 eV on a centre and 1 point on a share nine times in ten, but another choice of orbitals often changes a share by 10 to 60% of itself, and typically moves a centre by 0.1 eV, or by 0.3 for an early metal's d and 0.7 for a metal's p."}, "notes": ["Our DFT code projects the states on free atoms' orbitals, made orthogonal by Löwdin's method, and our own script averages over energy, so counts and shares are approximate.", "A shell's centre is the mean energy of the middle 80% of its filled states, over all its element's atoms, and its marks are the means around their 10% and 90% points. Its count includes its share of the bonds, so a formally empty shell has one too.", "Energies are from the Fermi level, and states are counted down to −12 eV, or −17 for La 5d, Al 3p and Se 4p. A shell may have gaps between its marks, so its centre is a mean and needn't be a level. Weight in a distant band can pull a mark far out, and the centre too.", "Densities of states are of both spins, and are converged to about 5%, except beside narrow peaks and in dips. Those at the Fermi level are averaged over about 0.1 eV, so beside a steep edge they take in its tail.", "The rest of the states lies in shells that aren't named, such as most elements' outer s, or in no orbital, as between the atoms. Most metals' empty p shells aren't projected on, so their neighbours' counts and shares take in part of that weight.", "The d shell of La is wide enough to take in part of the neighbours' states, so its weight in the filled states and at the Fermi level can be too high.", "The f shell of La is empty in the free atom, so its count is mixed in from other states, and its weight in the filled states and at the Fermi level depends much on the projection.", "These states are calculated without spin–orbit coupling, which would split Se 4p."], "structure": {"cell": {"a": 4.489, "b": 24.265, "c": 4.293}, "sites": [["La", "4c", 0, 0.068, 0.25], ["La", "4c", 0, 0.3161, 0.25], ["Al", "4c", 0, 0.466, 0.25], ["Se", "4c", 0, 0.1922, 0.25]], "relaxed_in": "r²SCAN+rVV10", "starting_structure": "a calculated one from the Alexandria database"}, "values": {"filled_shells": {"La 5d": {"electrons_per_atom": 2.1, "centre_eV": -2.04, "lower_mark_eV": -6.4, "upper_mark_eV": -0.2}, "La 4f": {"electrons_per_atom": 0.1, "centre_eV": -1.88, "lower_mark_eV": -4.3, "upper_mark_eV": -0.1}, "Al 3p": {"electrons_per_atom": 2.3, "centre_eV": -1.33, "lower_mark_eV": -5.8, "upper_mark_eV": -0.2}, "Se 4p": {"electrons_per_atom": 4.5, "centre_eV": -4.21, "lower_mark_eV": -5.0, "upper_mark_eV": -3.6}}, "states_at_the_fermi_level_per_eV_per_atom": 0.59, "mean_states_per_eV_per_atom_in_ranges_from_the_fermi_level": {"−1.5 to 0 eV": 0.75, "−0.3 to 0 eV": 1.11, "0 to 0.3 eV": 0.5, "0 to 1.5 eV": 1.15}, "shares_at_the_fermi_level_percent": {"La 5d": 68, "Al 3p": 18, "La 4f": 7, "Se 4p": 2, "the rest": 6}, "states_at_the_fermi_level_per_eV_per_atom_of_its_element": {"La 5d": 0.81, "La 4f": 0.082, "Al 3p": 0.43, "Se 4p": 0.036}}, "ground_state": {"method": "r²SCAN+rVV10", "program": "our DFT code", "energy_above_hull_meV_per_atom": 47, "magnetic_order": "none"}, "notes_on_the_results": {"notes": ["Within 1.5 eV of the Fermi level the density of states, per eV and atom and averaged over about 0.1 eV, is highest (5.14) at the upper end of that range. Within 1.5 eV of the Fermi level it is lowest (0.28) at the lower end of that range."]}, "run_times": {"this_property": ["Our DFT code, r²SCAN+rVV10 single point with density of states (8 atoms, 8×8×8 k-mesh, 15×15×15 k-mesh for the density of states): 42 s on 16 vCPUs (AMD EPYC)."]}}